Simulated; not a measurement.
{"formula": "Sr2GaAlSe5", "space_group": "Cmc2_1", "property": "electric field gradients and quadrupole couplings", "method": {"name": "r²SCAN+rVV10", "program": "dft", "known_error": "In our tests on 74 crystals, 83 quadrupole couplings of various elements lay typically 10% from the measured ones, and within 25% four times in five, though small ones can be far off."}, "notes": ["The gradients are for atoms at rest. Vzz is the tensor's principal value of largest size. A coupling is the size of eQVzz/h, for the isotope's tabulated quadrupole moment Q (Stone, IAEA, INDC(NDS)-0833, 2021). A site's number counts its element's sites in the structure's order.", "The remaining notes are on the crystal's structure and ground state.", "The gap in r²SCAN+rVV10 is typically 20 to 30% too narrow, by our tests."], "caution": "Some of these results are doubtful; see the notes after them.", "values": {"sites": {"Sr1": {"Vzz_1e21_V_per_m2": -5.02, "asymmetry": 0.35, "isotope": "87Sr", "quadrupole_coupling_size_MHz": 37.0, "highest_NQR_line_MHz": 6.11}, "Sr2": {"Vzz_1e21_V_per_m2": 1.96, "asymmetry": 0.48, "isotope": "87Sr", "quadrupole_coupling_size_MHz": 14.4, "highest_NQR_line_MHz": 2.36}, "Ga": {"Vzz_1e21_V_per_m2": 3.8, "asymmetry": 0.76, "isotope": "69Ga", "quadrupole_coupling_size_MHz": 15.7, "highest_NQR_line_MHz": 8.59}, "Al": {"Vzz_1e21_V_per_m2": 0.71, "asymmetry": 0.6, "Vzz_axis": "at 66° to its shortest bond (to Se)", "isotope": "27Al", "quadrupole_coupling_size_MHz": 2.52, "highest_NQR_line_MHz": 0.712}, "Se1": {"Vzz_1e21_V_per_m2": -21.6, "asymmetry": 0.83}, "Se2": {"Vzz_1e21_V_per_m2": 15.6, "asymmetry": 0.9}, "Se3": {"Vzz_1e21_V_per_m2": -10.1, "asymmetry": 0.07}, "Se4": {"Vzz_1e21_V_per_m2": 14.4, "asymmetry": 0.76}, "Se5": {"Vzz_1e21_V_per_m2": 22.0, "asymmetry": 0.32}}}, "structure": {"cell": {"a": 3.889, "b": 18.713, "c": 12.404}, "sites": [["Sr", "4a", 0, 0.1156, 0], ["Sr", "4a", 0, 0.1231, 0.3794], ["Ga", "4a", 0, 0.4371, 0.2329], ["Al", "4a", 0, 0.2265, 0.6575], ["Se", "4a", 0, 0.0429, 0.6222], ["Se", "4a", 0, 0.2835, 0.0216], ["Se", "4a", 0, 0.3114, 0.2926], ["Se", "4a", 0, 0.3525, 0.687], ["Se", "4a", 0, 0.4956, 0.4007]], "relaxed_in": "r²SCAN+rVV10", "starting_structure": "a calculated one from the Alexandria database"}, "ground_state": {"method": "r²SCAN+rVV10", "program": "dft", "energy_above_hull_meV_per_atom": 67, "magnetic_order": "none"}, "notes_on_the_results": {"notes": ["By Löwdin's projections, Al's p orbital along the axis of Vzz holds 0.55 electrons, and the two across it 0.55 each on average. These counts move charge from anions to cations, so they compare only between sites with like neighbours, and to about 0.03 electron. In our tests an imbalance of under 0.2 electron followed the gradient poorly.", "Where the asymmetry is near 1, Vzz's sign and axis say little."]}, "run_times": {"this_property": ["r²SCAN+rVV10 single point with electric field gradients (18 atoms, 80 k-points): 19 s on 16 vCPUs (AMD EPYC).", "r²SCAN+rVV10 single point (18 atoms, 80 k-points): 25 s on 16 vCPUs (AMD EPYC).", "Together these used 12 vCPU-minutes."]}}